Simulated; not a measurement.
{"formula": "FeSe2", "space_group": "Pnnm", "property": "sound speeds, the Debye temperature, and rough estimates of the thermal conductivity", "method": {"name": "Christoffel's equation for sound, starting from the crystal as relaxed in revTPSS", "program": "VASP 6.6.1", "run_in": "revTPSS", "by_quantity": ["Debye temperature, longitudinal speed of sound, transverse speed of sound: revTPSS, from the elastic constants"], "in_general": "The elastic constants, from strained cells in the ground state's own method, give the speeds and the Debye temperature. Cahill's model gives the conductivity of a glass, and Slack's formula a rough one for the crystal, with no scattering calculated and the anharmonicity guessed from Poisson's ratio. In our test on 51 measured crystals, with r²SCAN's elastic constants, Slack's was typically off by a factor of 2.6, either way. The ground state's own program gives the stresses. Our own scripts fit the elastic constants to them, and apply the published formulas."}, "structure": {"cell": {"a": 4.758, "b": 5.723, "c": 3.556}, "sites": [["Fe", "2a", 0, 0, 0], ["Se", "4g", 0.2169, 0.3676, 0]], "relaxed_in": "revTPSS", "starting_structure": "a measured one from the Crystallography Open Database"}, "values": {"longitudinal_sound_speed_of_a_polycrystal_in_km/s": 5.98, "shear_sound_speed_of_a_polycrystal_in_km/s": 3.68, "Debye_mean_of_the_sound_speeds_in_km/s": 4.04, "highest_sound_speed_in_any_direction_in_km/s": 6.57, "lowest_sound_speed_in_any_direction_in_km/s": 3.16, "acoustic_impedance_of_a_polycrystal_in_MRayl": 43.8, "Debye_temperature_from_the_elastic_constants_in_K": 476, "least_lattice_thermal_conductivity_at_300_K_by_Cahill's_model_in_W/(m_K)": 1.01, "lattice_thermal_conductivity_at_300_K_by_Slack's_formula_in_W/(m_K)": 40.8}, "notes_on_the_results": {"notes": ["Sound, from the elastic constants by VASP's revTPSS: in a polycrystal 5.98 km/s lengthwise and 3.68 in shear, from a bulk modulus of 129 GPa, a shear modulus of 99.5 GPa and a density of 7.33 g/cm³. Its acoustic impedance is 43.8 MRayl.", "The three waves' speeds in km/s are 5.69, 4.10 and 3.88 along a; 6.57, 4.10 and 3.16 along b; 5.80, 3.88 and 3.16 along c. Over all directions they range from 3.16 to 6.57.", "Debye temperature: 476 K, from a mean speed of 4.04 km/s, which is over the single crystal's directions and weights the slowest waves most.", "Cahill's model gives 1.01 W/(m K) at 300 K for the conductivity that its lattice would have as a glass, which is roughly the least that it could have.", "Slack's formula gives 41 W/(m K) at 300 K, for 6 atoms in the primitive cell and a Grüneisen parameter of 1.26, which is only guessed from Poisson's ratio, 0.19. No scattering of phonons was calculated."]}, "run_times": {"this_calculation": ["The learned potential PET-OMat, finite-difference Hessian to precondition DFT's relaxation, 6 runs (6 atoms): 8 to 10 s each on 4 vCPUs (AMD EPYC), summing to 57 s.", "VASP, revTPSS relaxation in a fixed cell for the elastic constants, 6 runs (6 atoms, 480 k-points): from 3.2 min (2 steps) to 4.8 min (3 steps) on 16 vCPUs, summing to 23 min.", "Together these used 6.3 vCPU-hours."]}}